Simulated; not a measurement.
{"formula": "Y5Ru2Rh", "space_group": "I4/mcm", "property": "Mössbauer parameters", "of": {"nucleus": "99Ru"}, "method": {"name": "r²SCAN", "program": "dft", "known_error": "In our tests its isomer shifts missed 11 measured ones by 0.06 mm/s on average, of a range of 1.9."}, "notes": ["The parameters are for atoms at rest. Velocities are for the γ ray of 89.4 keV. The coupling is eQVzz, for the excited level's tabulated quadrupole moment Q of +231 mb (Stone, IAEA, INDC(NDS)-0833, 2021).", "The isomer shift is against Ru metal, from the density at the nucleus by a straight line that is fitted to the measured shifts of 11 sites. Four of those are complex ions, which we calculated in salts of our own choice. We haven't compared this nucleus's calculated couplings with measured ones."], "caution": "Some of these results are doubtful; see the notes after them.", "structure": {"cell": {"a": 7.282, "c": 14.311}, "sites": [["Y", "4c", 0, 0, 0], ["Y", "16l", 0.1775, 0.6775, 0.1425], ["Ru", "8h", 0.3799, 0.8799, 0], ["Rh", "4a", 0, 0, 0.25]], "relaxed_in": "r²SCAN", "starting_structure": "a calculated one from the Alexandria database"}, "values": {"sites": {"Ru": {"isomer_shift_mm_per_s": 0.21, "quadrupole_coupling_mm_per_s": 0.06, "Vzz_1e21_V_per_m2": 0.78, "asymmetry": 0.01, "Vzz_axis": "at right angles to c (towards a neighbouring Ru)"}}}, "ground_state": {"method": "r²SCAN", "program": "dft", "energy_above_hull_meV_per_atom": 42, "magnetic_order": "none"}, "notes_on_the_results": {"notes": ["At Ru, a coarser mesh of k-points changes the quadrupole coupling by 0.01 mm/s.", "By Löwdin's projections, Ru's d orbitals hold 7.61 electrons, and dxy + dx²−y² − (dxz + dyz)/2 − dz² is +0.14, with z along the axis of Vzz. These counts move charge from anions to cations, so they compare only between sites with like neighbours, and to about 0.03 electron. A positive imbalance makes Vzz more positive, but uneven p orbitals, which aren't counted, often outweigh it."]}, "run_times": {"this_property": ["r²SCAN single point with electric field gradients (16 atoms, 600 k-points): 15 s on 16 vCPUs (AMD EPYC).", "r²SCAN single point with electric field gradients (16 atoms, 245 k-points): 25 s on 4 vCPUs (AMD EPYC).", "r²SCAN single point (16 atoms, 245 k-points): 42 s on 4 vCPUs (AMD EPYC).", "Together these used 8.5 vCPU-minutes."]}}